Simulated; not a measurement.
{"formula": "Y2Co2AlSn3", "space_group": "Cm", "property": "plasma frequency and Fermi velocity", "method": {"name": "r²SCAN", "program": "The DFT code and BoltzTraP2 26.3.1", "known_error": "In our tests on 28 metals, its plasma frequencies missed the measured ones by 13% in the median and were mostly too high, most of all in the magnets Fe and FeSn, at 1.7 and 2.6 times the measured."}, "notes": ["BoltzTraP2 interpolated the bands from 357 irreducible k-points. The sums over the Fermi surface are at 300 K, without spin–orbit coupling. The plasma frequency is Drude's, unscreened. All electrons are taken to have one mean free path λ, which isn't calculated. Correlations that make electrons heavier are left out.", "The remaining notes are on the crystal's structure and ground state.", "r²SCAN puts the magnetic metals Cr, Fe and Co too low in energy beside many of their compounds, so one that has been made can seem unstable, most of all where that element is among its competing phases."], "structure": {"cell": {"a": 10.523, "b": 4.186, "c": 7.115, "beta": 89.89}, "sites": [["Y", "2a", 0, 0, 0], ["Y", "2a", 0.1317, 0, 0.516], ["Co", "2a", 0.268, 0, 0.996], ["Co", "2a", 0.8456, 0, 0.5024], ["Al", "2a", 0.7239, 0, 0.8063], ["Sn", "2a", 0.4158, 0, 0.2986], ["Sn", "2a", 0.4155, 0, 0.7074], ["Sn", "2a", 0.7046, 0, 0.1969]], "relaxed_in": "r²SCAN", "starting_structure": "a calculated one from the Open Quantum Materials Database"}, "values": {"plasma_frequency_eV": 3.09, "rms_fermi_velocity_1e5_m_per_s": 4.99, "resistivity_times_mean_free_path_1e-16_ohm_m2": 27.0, "lowest_plasma_frequency_eV": 2.26, "highest_plasma_frequency_eV": 3.69, "resistivity_times_mean_free_path_along_best_axis_1e-16_ohm_m2": 19.6, "resistivity_times_mean_free_path_along_worst_axis_1e-16_ohm_m2": 43.6}, "ground_state": {"method": "r²SCAN", "program": "dft", "energy_above_hull_meV_per_atom": 135, "magnetic_order": "none"}, "notes_on_the_results": {"notes": ["The plasma frequency is 3.69 eV along b, 3.14 along a and 2.26 along c, with a root mean square of 3.09. On their own k-mesh, these sums have 0.29 states per eV and atom at the Fermi level.", "The resistivity times λ is 19.6 × 10⁻¹⁶ Ω m² along b, 27.0 along a and 43.6 along c, with a harmonic mean of 27.0."]}, "run_times": {"this_property": ["r²SCAN single point with band energies, 3 runs (8 atoms, 288 k-points): from 14 s (bands at 148 k-points) to 25 s (bands at 320 k-points) on 16 vCPUs (AMD EPYC), summing to 56 s.", "BoltzTraP2, band interpolation and Boltzmann transport, 2 runs (8 atoms): 4 s (5 bands, 148 irreducible k-points) and 4 s (6 bands, 357 irreducible k-points) on 4 vCPUs (AMD EPYC).", "Together these used 15 vCPU-minutes."]}}